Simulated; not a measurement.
{"formula": "Cu4CdZnSn2S8", "space_group": "P-42m", "property": "point defect", "of": {"defect": "F on S's site", "site": ["S", "4n", 0.2569, 0.2569, 0.142]}, "method": {"name": "HSE06 supercell at one k-point, with the atoms held where r²SCAN left them after a search in PBEsol, and corrected for its size", "program": "VASP 6.6.1, with our DFT code for the band gap and the permittivities, and pydefect 0.10.1 for the correction"}, "notes": ["Only the nearest neighbours are listed, so longer bonds may be left out.", "The remaining notes are on the crystal's structure and ground state.", "r²SCAN puts Cu's and Ag's filled d levels too high, so such a compound's gap is typically 0.6 to 1.1 eV too narrow, and can close."], "caution": "Some of these results are doubtful; see the notes after them.", "values": {"host_band_gap_eV": 1.14, "stable_charges": [1, -1], "transition_levels": [{"charges": "+1/-1", "above_valence_band_eV": 0.83, "below_conduction_band_eV": 0.31}]}, "structure": {"cell": {"a": 5.488, "c": 10.894}, "sites": [["Cu", "4m", 0, 0.5, 0.256], ["Cd", "1a", 0, 0, 0], ["Zn", "1b", 0.5, 0.5, 0.5], ["Sn", "1c", 0, 0, 0.5], ["Sn", "1d", 0.5, 0.5, 0], ["S", "4n", 0.2569, 0.2569, 0.142], ["S", "4n", 0.2558, 0.2558, 0.6303]], "relaxed_in": "r²SCAN", "starting_structure": "a calculated one from the Materials Project"}, "ground_state": {"method": "r²SCAN", "program": "our DFT code", "energy_above_hull_meV_per_atom": 10, "magnetic_order": "none"}, "notes_on_the_results": {"notes": ["Charges from +1 to −1 were calculated, in a supercell of 64 atoms whose images lie 11.0 Å apart. There, at one mean-value k-point, away from Γ, VASP relaxed twelve defect structures with PBEsol, and then, with r²SCAN, the best at each charge that the defect held. A relaxation stops, often at its first step in the second functional, once it is predicted to gain under 4 meV more in the first or 8 meV in the second, and that gain is counted. One that runs out of steps may have up to 50 meV left. The size correction (after Kumagai and Oba) uses a static permittivity of 11.0 to 11.5 by axis, from our DFT code's perturbation theory with r²SCAN. That functional gives this crystal a direct gap of only 0.31 eV, so the permittivity is a rough one, from a coarse k-mesh that avoids the points of high symmetry. Of two sites it is on the one that is lowest at a charge of +1, by 0.13 eV in PBEsol. Its other charges were started only there, and on another site its levels may differ.", "VASP then ran HSE06 on two of the defect's structures and on the perfect cell, with the atoms held. Those are the states that were stable in r²SCAN or might become so, and the hybrid hasn't tested any other charge. The valence-band top is the perfect cell's highest level, moved by r²SCAN's step from its k-point to the true top, and the gap of 1.1 eV is HSE06's by our DFT code. These values leave out spin–orbit coupling, which narrows the ground state's gap by 0.02 eV.", "As the Fermi level rises through the gap, the defect's charge goes from +1 to −1. (+1/−1) lies 0.83 eV above the valence-band top and 0.31 eV below the conduction-band bottom. It takes more than one electron at once (negative U), and there the charge 0 lies 0.29 eV higher by a hydrogen-like estimate.", "Counting from the valence-band top, the study from r²SCAN's energies, in the same gap, has (+1/−1) at 0.76 eV.", "At a charge of +1, it has 1 Sn at 2.03 Å and 1 Cd at 2.34 Å, where S had 2 Cu at 2.30 Å, 1 Sn at 2.44 Å and 1 Cd at 2.52 Å (of which 2 Cu are now 3.33 to 3.39 Å away), and lies 0.8 Å off the site. At a charge of −1, it has 2 Cu at 2.21 Å and 1 Cd at 2.27 Å, where S had 2 Cu at 2.30 Å, 1 Sn at 2.44 Å and 1 Cd at 2.52 Å (of which 1 Sn is now 3.01 Å away), and lies 0.9 Å off the site."], "on_the_method": {"known_error": "Twenty donors' levels were 0.13 eV from measured ones on average, but the eight deeper than 0.1 eV were 0.3 off and the worst 1.2."}}, "run_times": {"this_property": ["Our DFT code, r²SCAN single point (16 atoms, 36 k-points): 11 s on 4 vCPUs (Intel Xeon).", "Our DFT code, HSE06 single point with band energies (16 atoms, 75 k-points, bands at 4 k-points): 4.2 min on 16 vCPUs (Intel Xeon).", "Our DFT code, r²SCAN single point with band energies (16 atoms, 64 k-points, bands at 4 k-points): 12 s on 4 vCPUs (Intel Xeon).", "Our DFT code, r²SCAN DFPT permittivity and Born charges with their ground state (16 atoms, 32 k-points): 3.0 min on 16 vCPUs (Intel Xeon).", "Our DFT code, r²SCAN DFPT Γ-point phonons with their ground state (16 atoms, 32 k-points): 17 min on 16 vCPUs (Intel Xeon).", "pydefect, finite-size charge corrections, 13 runs: 2 to 3 s each on 4 vCPUs (AMD EPYC), summing to 36 s.", "Its runs, timed or not, include those on the perfect crystal, and the semilocal search for the defect's structures."]}}